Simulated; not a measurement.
{"formula": "Ti4GeSe8", "space_group": "R-3m", "property": "band gap", "method": {"name": "HSE06, without phonons or spin–orbit coupling", "program": "The DFT code, with its own PAW data", "known_error": "In our tests on 44 magnetic insulators of 3d metals, HSE06 missed the measured gap, mostly an edge of absorption, by 0.7 eV on average, and was usually too wide."}, "notes": ["HSE06 can hold up moments and open a false gap in a compound that is really a metal, as many with one d electron or a mixed valence are.", "The remaining notes are on the crystal's structure and ground state.", "Without a U, r²SCAN can turn an insulating sulfide or selenide with moments into a metal, as r²SCAN did GaV₄S₈ in our tests, though most such metals had no gap in HSE06 either.", "r²SCAN can give a metal moments that are too large, or that the real one lacks, and can choose the wrong order."], "caution": "The crystal's structure or ground state is in some doubt; see the notes after the results.", "values": {"band_gap_eV": 0.23, "gap_type": null, "least_direct_gap_eV": null, "sizes_of_the_largest_moments_within_atomic_spheres_μB": {"Ti": 0.88}}, "structure": {"cell": {"a": 7.207, "c": 19.749}, "sites": [["Ti", "3a", 0, 0, 0], ["Ti", "9e", 0.5, 0, 0], ["Ge", "3b", 0, 0, 0.5], ["Se", "6c", 0, 0, 0.2576], ["Se", "18h", 0.1663, 0.8337, 0.078]], "relaxed_in": "r²SCAN", "starting_structure": "a calculated one from the Alexandria database"}, "ground_state": {"method": "r²SCAN", "program": "dft", "energy_above_hull_meV_per_atom": 73, "band_gap_eV": 0.0, "magnetic_order": "ferromagnetic", "kind_of_order_is_decided_in_this_method": false}, "notes_on_the_results": {"notes": ["By itself the majority spin has a gap of 0.23 eV, and the minority spin one of 0.61.", "The band edges were sought over the whole zone, but the least direct gap wasn't.", "HSE06's state is the lowest that the DFT code found in a search among other orbitals, spin states and valences, in the ground state's cell and magnetic order.", "It lies 9.9 meV per atom below the state that HSE06 reaches without a search, which has no gap.", "Atoms of Ti whose moments are alike in size in r²SCAN, at about 0.35 μB, have from 0.10 to 0.75 μB in it.", "Its electrons have less symmetry than the structure, which wasn't relaxed in that state.", "A distortion would probably widen the gap.", "The search can miss a lower state, and doesn't try orders of the charges or orbitals that need a larger cell.", "The gap is from a k-mesh of 64 points, and is 3% narrower on one of 216.", "The remaining notes are on the crystal's structure and ground state.", "The magnetic order is undecided, since the lowest states are too close to rank with confidence."]}, "run_times": {"this_property": ["HSE06 single point (13 atoms, 4×4×4 k-mesh, spin-polarised): 36 s on 16 vCPUs (Intel Xeon).", "HSE06 search for a lower state of the electrons (13 atoms, 4×4×4 k-mesh, spin-polarised): 13 min on 16 vCPUs (Intel Xeon).", "HSE06 single point with a search for the band edges (13 atoms, 4×4×4 k-mesh, spin-polarised): 33 s on 16 vCPUs (Intel Xeon).", "HSE06 single point with a search for the band edges, on a denser k-mesh (13 atoms, 6×6×6 k-mesh, spin-polarised): 2.1 min on 16 vCPUs (Intel Xeon).", "Together these used 4.3 vCPU-hours."]}}